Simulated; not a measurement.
{"formula": "Zr3Ni4Bi2Sb2", "space_group": "I-42m", "property": "Seebeck coefficient against doping and temperature", "of": {"carriers": "holes"}, "method": {"name": "Boltzmann equation at a constant relaxation time, on HSE06's bands with spin–orbit coupling, as our own script fitted them to its levels and r²SCAN's", "program": "The DFT code and BoltzTraP2 26.3.1", "known_error": "In our tests on 16 doped crystals with gaps under 1 eV in r²SCAN, it missed 66 measured coefficients by 20 μV/K in the median, and nine in ten by under 70."}, "notes": ["BoltzTraP2 interpolated the bands from 213 k-points that symmetry leaves distinct, and misses further points near the edges by about 3 meV.", "In an intermetallic compound of a transition metal, HSE06 can make the gap far too wide.", "Each mass is that of one parabolic band with as many holes and the same conductivity or Seebeck coefficient. Those are of the holes alone, and count the undoped crystal's own among them.", "While one sign of carrier conducts, the coefficient depends on how the relaxation time changes with energy, and not on its length. The second set of values has scattering in proportion to the density of states, which in doped crystals missed measurements by more, nearly always falling short, and sometimes had the wrong sign.", "The highest power factor is sought among the dopings of 10¹⁷ to 10²¹ per cm³ that give the coefficient the carriers' own sign, and leave the Fermi level within 0.5 eV of the gap.", "Doping only moves the Fermi level in the static crystal's bands, which is crude at 10²¹ per cm³. Phonon drag and polarons are left out, and whether the crystal can be so doped or so heated isn't calculated.", "The remaining notes are on the crystal's structure and ground state.", "Without spin–orbit coupling, the gap in r²SCAN of a compound of Pb, Bi or Po can be far wider than the real one, as it is in PbTe and Bi₂Te₃."], "caution": "Some of these results are doubtful; see the notes after them.", "structure": {"cell": {"a": 6.12, "c": 12.205}, "sites": [["Zr", "2a", 0, 0, 0], ["Zr", "4d", 0, 0.5, 0.25], ["Ni", "8i", 0.2379, 0.2379, 0.1334], ["Bi", "4c", 0, 0.5, 0], ["Sb", "4e", 0, 0, 0.2619]], "relaxed_in": "r²SCAN", "starting_structure": "a calculated one from the Open Quantum Materials Database"}, "values": {"net_doping_per_cm3": [1e+18, 1e+19, 1e+20, 1e+21], "seebeck_coefficient_microvolt_per_K": {"300 K": [530, 332, 140, 42], "600 K": [496, 402, 209, 76], "900 K": [1, 308, 261, 109]}, "seebeck_coefficient_with_scattering_by_density_of_states_microvolt_per_K": {"300 K": [499, 304, 125, -33], "600 K": [456, 369, 174, -12], "900 K": [25, 277, 206, 21]}, "seebeck_coefficient_by_axis_microvolt_per_K": {"a": {"300 K": [531, 333, 141, 32], "600 K": [533, 400, 205, 62], "900 K": [132, 352, 252, 93]}, "c": {"300 K": [482, 286, 118, 146], "600 K": [-222, 492, 356, 200], "900 K": [-439, -111, 421, 224]}}, "conductivity_over_relaxation_time_1e18_per_ohm_m_s": {"300 K": [0.044, 0.44, 4.3, 30], "600 K": [0.047, 0.41, 3.9, 28], "900 K": [0.3, 0.45, 3.4, 25]}, "conductivity_over_relaxation_time_by_axis_1e18_per_ohm_m_s": {"a": {"300 K": [0.065, 0.65, 6.4, 41], "600 K": [0.067, 0.59, 5.8, 37], "900 K": [0.35, 0.62, 4.8, 32]}, "c": {"300 K": [0.0026, 0.025, 0.18, 7.6], "600 K": [0.007, 0.027, 0.27, 8.6], "900 K": [0.21, 0.13, 0.52, 9.3]}}, "undoped_seebeck_coefficient_microvolt_per_K": {"300 K": 62, "600 K": -16, "900 K": -57}, "undoped_seebeck_coefficient_with_scattering_by_density_of_states_microvolt_per_K": {"300 K": -296, "600 K": -44, "900 K": -24}, "undoped_seebeck_coefficient_by_axis_microvolt_per_K": {"a": {"300 K": 332, "600 K": 175, "900 K": 79}, "c": {"300 K": -1088, "600 K": -659, "900 K": -455}}, "undoped_conductivity_over_relaxation_time_1e18_per_ohm_m_s": {"300 K": 2.5e-05, "600 K": 0.024, "900 K": 0.3}, "undoped_conductivity_over_relaxation_time_by_axis_1e18_per_ohm_m_s": {"a": {"300 K": 3e-05, "600 K": 0.027, "900 K": 0.34}, "c": {"300 K": 1.4e-05, "600 K": 0.016, "900 K": 0.23}}, "undoped_carriers_of_each_sign_per_cm3": {"300 K": 290000000000000.0, "600 K": 2.9e+17, "900 K": 4e+18}, "fermi_level_below_the_valence_band_top_eV": {"300 K": [-0.1, -0.04, 0.04, 0.27], "600 K": [-0.24, -0.13, 0.01, 0.24], "900 K": [-0.3, -0.23, -0.05, 0.21]}, "conductivity_mass_in_electron_masses": {"300 K": [0.64, 0.64, 0.65, 0.93], "600 K": [0.69, 0.7, 0.72, 1.0], "900 K": [0.81, 0.81, 0.84, 1.1]}, "seebeck_mass_in_electron_masses": {"300 K": [1.3, 1.3, 1.2, 1.4], "600 K": [1.2, 1.1, 1.1, 1.3], "900 K": [1.2, 1.2, 1.2, 1.3]}, "highest_power_factor_over_relaxation_time_1e10_W_per_m_K2_s": {"300 K": 8.7, "600 K": 18, "900 K": 31}, "doping_at_that_power_factor_per_cm3": {"300 K": 7e+19, "600 K": 2e+20, "900 K": 5e+20}, "seebeck_coefficient_at_that_power_factor_microvolt_per_K": {"300 K": 165, "600 K": 160, "900 K": 145}, "gap_of_these_bands_eV": 0.59}, "ground_state": {"method": "r²SCAN", "program": "dft", "energy_above_hull_meV_per_atom": 0, "magnetic_order": "none"}, "notes_on_the_results": {"notes": ["The bands are r²SCAN's, corrected by a fit to HSE06's own levels at 35 k-points. Near the edges the fit misses a point that is left out of it by about 6 meV, on average.", "The bands have a gap of 0.59 eV, against a gap of 0.56 eV in r²SCAN with spin–orbit coupling. HSE06 was made self-consistent on a thin k-mesh, which can widen a narrow gap by about 0.05 eV.", "Within 0.3 eV of their top, the valence bands have maxima at the zone-boundary point k = (0.5, 0.5, 0) (2 valleys), at Γ (one valley, 0.20 eV lower), at Γ (one valley, 0.26 eV lower) and at a point near k = (0.21, 0, 0.29) (8 valleys, in one spin–orbit branch, 0.27 eV lower). Here k is in the reciprocal axes of the conventional cell. Valleys with a barrier of under 15 meV between them count as one. Where the coupling parts the spins, a valley that is named for a point may lie beside it.", "The undoped crystal's own electrons and holes change the coefficient by 10 μV/K or more up to 10¹⁸ per cm³ at 600 K and up to 10¹⁹ at 900 K, and the second set's often at heavier doping and lower temperature too. Those values hang on the gap, and on giving electrons and holes the same relaxation time.", "The undoped values hang on the gap, and the coefficient above all on the assumption that electrons and holes have the same relaxation time. At 300 K the two sets disagree even in its sign, so the bands alone don't settle it. At 300 K they hold only for a perfect crystal, since a real one's defects can outnumber so few carriers. At 300 K the coefficient can be tens of μV/K off, since the sums count no state over 18 kT from the Fermi level.", "The values without an axis are for grains of all orientations side by side. It can conduct under 5% as well along c as it does at best, so the coefficient there is of little use, and a few carriers of the other sign can set it."]}, "run_times": {"this_property": ["r²SCAN+SOC single point with band energies, 8 runs (11 atoms, 75 k-points): from 12 s (bands at 16 k-points) to 49 s (bands at 54 k-points) on 16 vCPUs, summing to 3.8 min.", "Gaussian-process model of a hybrid's correction to the bands, 3 runs: 2 s each on 4 vCPUs (Intel Xeon), summing to 6 s.", "HSE06+SOC single point with band energies, 3 runs (11 atoms, 16 k-points, light settings): from 1.9 min (bands at 12 k-points) to 2.4 min (bands at 9 k-points) on 16 vCPUs, summing to 6.7 min.", "BoltzTraP2, band interpolation and Boltzmann transport (11 atoms, 18 bands, 213 irreducible k-points): 5 s on 4 vCPUs (Intel Xeon).", "BoltzTraP2, band interpolation and search for valleys (11 atoms, 18 bands, 213 irreducible k-points): 3 s on 4 vCPUs (Intel Xeon).", "Together these used 2.8 vCPU-hours."]}}